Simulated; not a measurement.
{"formula": "Ta2Pt3Se8", "space_group": "Pbam", "property": "point defect", "of": {"defect": "interstitial Ta"}, "method": {"name": "HSE06 supercell at one k-point, with the atoms held where r²SCAN left them after a search in PBEsol, and corrected for its size", "program": "VASP 6.6.1, with our DFT code for the band gap and the permittivities, and pydefect 0.10.1 for the correction"}, "notes": ["Charges from +5 to −3 were calculated, in a supercell of 78 atoms whose images lie 10.8 Å apart. There, at one mean-value k-point, away from Γ, VASP relaxed 29 defect structures with PBEsol, and then, with r²SCAN, the best at each charge that the defect held. A relaxation stops, often at its first step in the second functional, once it is predicted to gain under 4 meV more in the first or 8 meV in the second, and that gain is counted. One that runs out of steps may have up to 50 meV left. The size correction (after Kumagai and Oba) uses a static permittivity of 11.7 to 18.6 by axis.", "Each charge's spin was chosen at a k-point that splits degenerate levels, and in PBEsol unless another came close there, so a higher one may be the true one. Only its likeliest places were calculated, so a lower one may have been missed. Only the nearest neighbours are listed, so longer bonds may be left out."], "caution": "Some of these results are doubtful; see the notes after them.", "structure": {"cell": {"a": 11.07, "b": 15.297, "c": 3.587}, "sites": [["Pt", "2a", 0, 0, 0], ["Pt", "4g", 0.1441, 0.2778, 0], ["Ta", "4h", 0.2006, 0.8749, 0.5], ["Se", "4g", 0.0308, 0.8418, 0], ["Se", "4g", 0.2216, 0.9996, 0], ["Se", "4h", 0.0667, 0.3747, 0.5], ["Se", "4h", 0.2347, 0.7085, 0.5]], "relaxed_in": "r²SCAN", "starting_structure": "a calculated one from the Materials Project"}, "values": {"host_band_gap_eV": 1.17}, "ground_state": {"method": "r²SCAN", "program": "our DFT code", "energy_above_hull_meV_per_atom": 0, "magnetic_order": "none"}, "notes_on_the_results": {"notes": ["VASP then ran HSE06 on nine of the defect's structures and on the perfect cell, with the atoms held. Those are the states that were stable in r²SCAN or might become so, with any other spin that lay lowest in PBEsol but that neither of the two could hold, and the hybrid hasn't tested any other charge. The valence-band top is the perfect cell's highest level, moved by r²SCAN's step from its k-point to the true top, and the gap of 1.2 eV is HSE06's by our DFT code. These values leave out spin–orbit coupling, which narrows the ground state's gap by 0.05 eV.", "A carrier is widely spread in the hybrid. In so small a cell its exchange with itself and the size correction then make its level too deep, so that isn't settled.", "As the Fermi level rises through the gap, the defect's charge goes from +3 to +2, then +1, then 0. (+3/+2) lies 0.34 eV above the valence-band top and 0.83 eV below the conduction-band bottom. (+2/+1) isn't settled, and came out 1.09 eV above the valence-band top and 0.08 eV below the conduction-band bottom. (+1/0) isn't settled, and came out 1.12 eV above the valence-band top and 0.05 eV below the conduction-band bottom. No negative state was found to be stable in the gap (though the crossing (0/−1) lies only 0.33 eV inside the conduction band).", "Counting from the valence-band top, the study from r²SCAN's energies, in the same gap, has (+3/+2) at 0.31 eV; (+2/+1) at 0.95 eV; (+1/0) not settled.", "At a charge of +3, with two unpaired electrons and 71% of the atoms' spin on one Ta, it has 5 Se at 2.58 to 2.64 Å and 1 Pt at 3.01 Å. At a charge of +2, with three unpaired electrons and 62% of the atoms' spin on one Ta, it has 5 Se at 2.57 to 2.66 Å and 1 Pt at 3.05 Å. At a charge of +1, with two unpaired electrons and 61% of the atoms' spin on one Ta, it has 5 Se at 2.53 to 2.67 Å and 1 Pt at 3.04 Å. At a charge of 0, with three unpaired electrons and 40% of the atoms' spin on one Ta, it has 5 Se at 2.51 to 2.65 Å and 2 Pt at 2.78 Å.", "At a charge of +1 and 0 a carrier has a wide orbital, which in so small a cell gains up to 0.07 eV too much by exchange with itself, so it may be bound that much less.", "Where Ta has a partly filled d or f shell, its levels are less sure, since its structures and spins come from semilocal functionals, and a hybrid too can misplace such a shell. This method has missed carriers that trap themselves on low-spin Co in its oxides, so it may miss one on Pt here, and a level near a band edge may in truth be deeper. Not every starting structure settled in the search for a distortion that traps an electron at a charge of +5, so a lower state at a charge of +4 may have been missed.", "In r²SCAN another spin lay about as low at a charge of +1. The hybrid may not have been run with that spin, so such a charge may be more stable than it seems here.", "The remaining notes are on the crystal's structure and ground state.", "At its size, the gap in r²SCAN is typically 20 to 40% too narrow, by our tests, and can be under half the real one."], "on_the_method": {"known_error": "This sort of defect wasn't checked systematically, but donors' levels deeper than 0.1 eV were 0.3 eV from measured ones on average, and anion vacancies' 0.5 eV."}}, "run_times": {"this_property": ["Our DFT code, r²SCAN single point (26 atoms, 20 k-points): 24 s on 4 vCPUs (AMD EPYC).", "Our DFT code, HSE06 single point with band energies (26 atoms, 24 k-points, bands at 2 k-points): 5.2 min on 32 vCPUs (AMD EPYC).", "Our DFT code, HSE06 single point (26 atoms, 24 k-points): 4.2 min on 32 vCPUs (AMD EPYC).", "Our DFT code, r²SCAN single point with band energies (26 atoms, 32 k-points, bands at 4 k-points): 42 s on 4 vCPUs (AMD EPYC).", "Our DFT code, r²SCAN DFPT Γ-point phonons, permittivity and Born charges with their ground state (26 atoms, 40 k-points, further k-points of its own for the field's response): 15 s on one H100 GPU.", "pydefect, finite-size charge corrections, 44 runs: 2 to 4 s each on 4 vCPUs, summing to 1.8 min.", "Its runs, timed or not, include those on the perfect crystal, and the semilocal search for the defect's structures."]}}